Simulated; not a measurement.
{"reaction": "[Fe(NH₃)₄(H₂O)₂]³⁺ + e⁻ ⇌ [Fe(NH₃)₄(H₂O)₂]²⁺", "what": "Reduction of Fe(III) with 4 × ammonia, at a net charge of +3, to Fe(II), with no proton", "ligand": {"name": "ammonia", "as_a_neutral_molecule": "NH₃", "SMILES_without_its_movable_protons,_and_with_its_donors_numbered": "[NH3:1]"}, "about": "An equilibrium in water at 25 °C and infinite dilution, of the sort that decides what wet etches, cleans and polishes dissolve and keep in solution. A complex here has one central atom, and is given in its lowest form found, with whatever number of bound waters that has. Ions and ligands are crossed to fill series, so many of these species would really precipitate, polymerise or react further, or form too slowly to be seen, and none of that is considered.", "series": ["Reduction of M(III) with 4 × ammonia, at a net charge of +3, to M(II), with no proton", "Reduction of Fe(III) with 4 × L, at a net charge of +3, to Fe(II), with no proton", "Reduction of Fe(III) with n × ammonia, at a net charge of +3, to Fe(II), with no proton", "Reduction of Fe(III) with 4 × ammonia, at a net charge of q, to Fe(II), with no proton"], "method": {"solvent": "There are two models of the water, both inside a continuum. The fuller one gives each solute 12 explicit outer waters, beyond any that are bound to its centre. The other has no outer waters. The continuum has no hydrogen bonds, and hydrates small or highly charged ions too weakly, so without outer waters a reaction that neutralises charge is often too favourable by many powers of ten.", "structures": "The learned potential OrbMol-v2, with a cheap continuum and corrections from DFT, searched the number of bound waters, the donors, the protons' places, the shape and the conformation. The lowest forms were then relaxed in B3LYP-D4 by PySCF, in C-PCM water with SMD's radii, with def2-SVP on H to F, def2-TZVP on heavier atoms (less the main groups' f functions), and diffuse functions on N, chalcogens and halogens. They were ranked by their free energy in ωB97M-V, the main method, less 8 kJ/mol for each bound water, which is our estimate of its gain from outer waters. The lowest was given outer waters, as were any close second and any likely form with one or two more bound waters, which may last only among outer ones. The lowest of those was then taken, by that method and the potential's vibrations, or by DFT's own where those were in doubt. It's used in every method. The model with no outer waters uses the form from which that cluster was begun, which needn't be its own lowest. Except under its clusters, a species is described below as it is with no outer waters.", "outer_waters": "The learned potential searched about 250 arrangements of the outer waters on that form, and B3LYP-D4 relaxed the whole of the likeliest cluster in which the solute keeps its protons and ligands. Its vibrations are from one-sided differences of DFT's forces, less the potential's estimate of their anharmonic error. A solute X has the chemical potential of X(H₂O)₁₂, less that of (H₂O)₁₂ at a twelfth of the liquid's concentration. One minimum so stands for the liquid's many arrangements. Bound waters may come off as it relaxes, which leaves more than 12 outer ones, and those further ones are subtracted at water's own chemical potential. The solute's conformation isn't searched again among the waters, so it may keep an inner hydrogen bond that they would really open. A free ligand, or an ion with only water's ligands, usually has the mean of two or three independent searches. Any CCSD(T) value with outer waters is ωB97M-V's, plus what CCSD(T) changes in the reaction without them, in which each proton is for this counted as H₃O⁺ less H₂O. There is none if a species has another form among the waters.", "free_energies": "All methods share the terms for nuclear motion: a rigid rotor with B3LYP-D4's unscaled harmonic vibrations, from differences of its forces, with Grimme's free-rotor entropy for modes under about 100 cm⁻¹. Small imaginary wavenumbers, which waters' nearly free turns often give, count as real. The terms include the spin's multiplicity and the symmetry number, which for a complex and its clusters is that of its donors on the nearest ideal polyhedron, halved if it's chiral and its ligand isn't. A linear complex has the whole molecule's, if that is larger. Other forms, conformers and orbital degeneracy aren't counted. Solutes are at 1 mol/L, and water is the pure liquid.", "stand_ins": "So it searched again, with a closed-shell element standing in for the centre, for the forms of [Fe(NH₃)₄(H₂O)₂]³⁺. DFT relaxed both results with the real element, and the second was taken if it was clearly lower or a new form.", "energies": "Final energies are single points by PySCF, in the def2-TZVPD basis with density fitting, in SMD's continuum of water at 25 °C, with SMD18's radii for Br and I and at least 2 Å for each metal. Elements past Kr have def2's scalar-relativistic core potentials, and there is no other relativity, no spin–orbit coupling and no counterpoise correction. The second continuum is C-PCM, with 1.2 times the van der Waals radii (1.32 Å for H, and at least 2.4 Å for metals) and no surface tensions. The values in a vacuum are on the same structures. There most ions with two or more negative charges don't bind their last electrons, which only the basis holds in. Open shells are unrestricted. Several fillings of the centre's open shell were tried where its levels lie close.", "water": "With outer waters, a water molecule's chemical potential is the step from (H₂O)₁₂ to (H₂O)₁₃, by the means of about 16 searches of each. Without them, it's that of one molecule in the continuum, at 55.34 mol/L.", "protons": "With outer waters, the proton's chemical potential is calculated, as the step from (H₂O)₁₂ to H⁺(H₂O)₁₂. Without them it isn't calculated: its hydration free energy is −1112.5 kJ/mol, which Tissandier and colleagues derived from measurements (as given by Kelly, Cramer and Truhlar, J. Phys. Chem. B 111, 408).", "electrons": "The electron is at the standard hydrogen electrode, with H₂ gas at 1 bar calculated in the same method.", "properties": "Charges, spins and Wiberg's bond orders are of ωB97M-V's orbitals in SMD, in intrinsic atomic orbitals that are built on the free atoms' Hartree–Fock orbitals. The frontier levels are that calculation's too, where the lowest empty one is often a diffuse state, and the dipole is about the centre of mass.", "tests": "Of 464 species that were searched again with twice the starts, 13 came out over 14 kJ/mol lower with outer waters, which is 2.5 powers of ten in a constant, and 13 as much higher. The largest fall was 25 kJ/mol. Of 925 searches of outer waters on ions that had several, 1 ended over 25 kJ/mol above their middle one, or the lower of two. Such a stray is left out, but wouldn't be noticed in a complex with a ligand, which nearly always has only one. In 189 reactions with no outer waters, ωB97M-V/def2-QZVPPD was 2.9 kJ/mol from the main method on average (4.2% of their free energies' mean size). In 189 reactions with no outer waters, ωB97M-V by Psi4 was 0.9 kJ/mol from the main method on average (1.3% of their free energies' mean size).", "runs": "The runs below include those on rival forms, whose warnings needn't apply to the forms that are used."}, "results": [{"model": "with 12 outer waters", "equation": "[Fe(NH₃)₄(H₂O)₂]³⁺ + e⁻ ⇌ [Fe(NH₃)₄(H₂O)₂]²⁺", "known_error": "Against 76 potentials that were measured, or follow from measured constants, ωB97M-V's values with 12 outer waters were 0.20 V off on average (34% of their mean size), with a mean error of +0.12. The other methods' average misses were: PBE0-D3(BJ) 0.19, r²SCAN-D4 0.31, CCSD(T) 0.08 (on 12). Between like-charged cases that differ only in the ion or the ligand, the 104 changes were off by 35% of their measured mean size, and 96% of the 83 of 0.2 V or more had the right sign. Within one oxidation state, the 46 changes were off by 14% of their measured mean size, and 100% of the 35 of 0.2 V or more had the right sign. The check of ωB97M-V, whose marks were 0.3 V, 50% and 85%, was passed. For the 11 with this case's charges, the mean error was +0.10, with a standard deviation of 0.11. For the 5 with this ion, the mean error was +0.23, with a standard deviation of 0.18. For the 5 with this ligand, the mean error was +0.09, with a standard deviation of 0.03.", "scatter": "Independent searches of one solute's outer waters scatter by about 6 kJ/mol, which here is a standard deviation of about 0.08 in the value.", "standard potential against the hydrogen electrode, in V": {"ωB97M-V": 1.01, "PBE0-D3(BJ)": 0.89, "r²SCAN-D4": 0.45}, "agreement": "The 3 methods agree in sign, and span 0.56, or 55% of ωB97M-V's value. They share the structures and the model of the water, whose errors aren't in that spread."}, {"model": "with no outer waters", "equation": "[Fe(NH₃)₄(H₂O)₂]³⁺ + e⁻ ⇌ [Fe(NH₃)₄(H₂O)₂]²⁺", "known_error": "Against 76 potentials that were measured, or follow from measured constants, ωB97M-V's values with no outer waters were 0.47 V off on average (83% of their mean size), with a mean error of +0.43. The other methods' average misses were: PBE0-D3(BJ) 0.36, r²SCAN-D4 0.27, LC-ωPBE-D3(BJ) 0.44, CCSD(T) 0.29 (on 12). Between like-charged cases that differ only in the ion or the ligand, the 104 changes were off by 29% of their measured mean size, and 99% of the 83 of 0.2 V or more had the right sign. Within one oxidation state, the 46 changes were off by 18% of their measured mean size, and 100% of the 35 of 0.2 V or more had the right sign. The check of ωB97M-V, whose marks were 0.3 V, 50% and 85%, was missed. For the 11 with this case's charges, the mean error was +0.71, with a standard deviation of 0.29. For the 5 with this ion, the mean error was +0.36, with a standard deviation of 0.45. For the 5 with this ligand, the mean error was +0.44, with a standard deviation of 0.12.", "standard potential against the hydrogen electrode, in V": {"ωB97M-V": 1.43, "PBE0-D3(BJ)": 1.11, "r²SCAN-D4": 0.71, "LC-ωPBE-D3(BJ)": 1.35}, "agreement": "The 4 methods agree in sign, and span 0.72, or 50% of ωB97M-V's value. They share the structures and the model of the water, whose errors aren't in that spread.", "in_another_continuum": {"ωB97M-V in C-PCM": 1.72}}], "free_energy's_parts_kJ_per_mol, with H₂ as the reductant": {"ωB97M-V energy in a vacuum": -12.8, "ωB97M-V SMD solvation": 1023.1, "the protons' cited hydration": -1112.5, "B3LYP-D4 nuclear motion, with spin and symmetry": -35.8, "total with no outer waters": -138.1, "ωB97M-V change to the model with outer waters": 40.9, "total with 12 outer waters": -97.2}, "species": [{"species": "[Fe(NH₃)₄(H₂O)₂]³⁺", "spin": "sextet", "spins_tried": ["sextet", "doublet"], "ωB97M-V_⟨S²⟩": 8.754, "coordination_number": 6, "shape": "octahedral", "opposite_each_other": ["H₂O and H₂O", "NH₃ and NH₃", "NH₃ and NH₃"], "bonds_to_the_centre": [{"donor": "NH₃", "B3LYP-D4_lengths_Å": [2.131, 2.131, 2.131, 2.134], "ωB97M-V_bond_orders": [0.28, 0.28, 0.28, 0.28]}, {"donor": "H₂O", "B3LYP-D4_lengths_Å": [2.081, 2.084], "ωB97M-V_bond_orders": [0.23, 0.23]}], "ωB97M-V_charges_e": {"Fe": 1.94, "NH₃, on average": 0.19, "H₂O, on average": 0.14}, "ωB97M-V_spin_on_the_centre": 4.38, "most_positive_proton": {"on": "O", "ωB97M-V_charge_e": 0.454, "B3LYP-D4_bond_length_Å": 0.974}, "ωB97M-V_levels_eV": {"highest filled": -10.913, "lowest empty": -2.064}, "ωB97M-V_dipole_D": 1.65, "ωB97M-V_SMD_solvation_energy_kJ_per_mol": -1832.4, "B3LYP-D4_zero_point_energy_kJ_per_mol": 532.0, "symmetry_number": 8, "searched": {"relaxations by the learned potential": 1320, "constitutions ranked by DFT": 31, "forms that DFT began to relax": 37}, "other_forms": [{"form": "[Fe(NH₃)₄(H₂O)₂]³⁺", "spin": "doublet", "shape": "octahedral", "donors": {"NH₃": 4, "H₂O": 2}, "free_energy_above_it_with_no_outer_waters_kJ_per_mol": {"ωB97M-V": 16.3, "PBE0-D3(BJ)": 45.5, "r²SCAN-D4": 9.8, "LC-ωPBE-D3(BJ)": 3.0}}, {"form": "[Fe(NH₃)₄(H₂O)₂]³⁺", "spin": "doublet", "shape": "octahedral", "donors": {"NH₃": 4, "H₂O": 2}, "free_energy_above_it_with_no_outer_waters_kJ_per_mol": {"ωB97M-V": 16.8, "PBE0-D3(BJ)": 46.0, "r²SCAN-D4": 10.1, "LC-ωPBE-D3(BJ)": 3.4}}], "B3LYP-D4_harmonic_wavenumbers_cm⁻¹": "16 25 70 90 97 103 108 130 134 150 163 165 204 211 222 276 290 324 346 396 413 413 419 592 600 605 609 632 640 645 669 683 688 1227 1232 1234 1242 1567 1569 1570 1571 1573 1575 1578 1580 1602 1613 3429 3430 3430 3435 3541 3541 3541 3542 3543 3543 3543 3545 3716 3721 3790 3794", "B3LYP-D4_atoms_Å": "Fe 0.000 0.000 0.000; N 1.704 -0.876 0.933; H 2.438 -1.032 0.234; H 2.104 -0.280 1.665; H 1.501 -1.784 1.365; N 1.001 1.883 0.067; H 0.890 2.299 0.998; H 2.007 1.803 -0.111; H 0.630 2.558 -0.610; N -0.853 -1.922 -0.343; H -1.492 -1.932 -1.146; H -1.393 -2.222 0.475; H -0.143 -2.641 -0.518; N -1.781 0.977 -0.646; H -1.724 1.178 -1.650; H -2.621 0.407 -0.499; H -1.938 1.870 -0.166; O 0.779 -0.191 -1.923; O -0.785 0.175 1.919; H 0.345 -0.752 -2.590; H 1.124 0.584 -2.400; H -0.475 -0.401 2.640; H -1.740 0.300 2.059", "forms_compared_with_outer_waters": {"about": "Each is from its own search, and as DFT left it. Their free energies are by ωB97M-V and the learned potential's vibrations, and are unsure by about 10 kJ/mol. ", "forms": [{"form": "[Fe(NH₃)₄(H₂O)₂]³⁺", "spin": "sextet", "shape": "octahedral", "donors": {"NH₃": 4, "H₂O": 2}, "free_energy_kJ_per_mol": 0}, {"form": "[Fe(NH₃)₄(H₂O)₂]³⁺", "spin": "doublet", "shape": "octahedral", "donors": {"NH₃": 4, "H₂O": 2}, "free_energy_kJ_per_mol": 9}]}, "its_clusters_with_outer_waters": [{"hydrogen_bonds_given_to_the_outer_waters": 12, "hydrogen_bonds_taken_from_them": 1, "ωB97M-V_charge_on_them_e": 0.58, "B3LYP-D4_bonds_to_the_centre_Å": {"NH₃": [2.136, 2.137, 2.147, 2.15], "H₂O": [2.049, 2.065]}, "ωB97M-V_chemical_potential_less_that_with_no_outer_waters_kJ_per_mol": -30.0}], "the_first_cluster's_B3LYP-D4_atoms_Å": "Fe 0.000 0.000 0.000; N 1.779 -1.060 0.523; H 1.843 -1.969 0.059; H 2.603 -0.507 0.244; H 1.838 -1.219 1.535; N 0.890 1.817 0.687; H 0.569 2.090 1.626; H 1.912 1.743 0.719; H 0.667 2.589 0.045; N -0.934 -1.732 -0.866; H -1.729 -1.472 -1.465; H -1.289 -2.362 -0.142; H -0.276 -2.263 -1.443; N -1.765 1.174 -0.343; H -2.496 0.649 -0.830; H -2.154 1.507 0.546; H -1.558 1.995 -0.916; O 0.764 0.300 -1.894; O -0.783 -0.495 1.828; H 0.104 0.394 -2.649; H 1.438 1.028 -2.035; H -0.117 -0.756 2.530; H -1.390 0.194 2.231; O -4.148 2.233 -2.573; H -4.421 2.444 -1.667; H -3.929 1.272 -2.556; O -1.703 3.173 -3.290; H -1.815 3.817 -4.006; H -2.622 2.937 -2.992; O 3.780 1.056 -0.173; H 3.458 1.571 -0.944; H 4.731 1.227 -0.121; O 0.036 2.735 3.451; H 0.562 2.216 4.104; H 0.089 3.658 3.740; O -0.960 0.635 -3.840; H -0.644 0.475 -4.742; H -1.187 1.601 -3.784; O 0.294 3.853 -1.510; H -0.452 3.668 -2.132; H 0.335 4.817 -1.428; O 1.504 1.083 5.118; H 1.165 0.997 6.024; H 2.434 1.341 5.223; O -2.246 1.520 2.692; H -2.885 1.398 3.410; H -1.500 2.052 3.072; O 2.011 -2.156 -2.662; H 1.828 -2.274 -3.605; H 1.618 -1.288 -2.440; O 1.130 -1.135 3.523; H 0.993 -1.918 4.078; H 1.294 -0.388 4.147; O 2.413 2.345 -2.225; H 1.723 3.032 -2.033; H 2.724 2.508 -3.128; O -3.181 -0.399 -2.613; H -2.425 -0.156 -3.199; H -3.717 -1.028 -3.118"}, {"species": "[Fe(NH₃)₄(H₂O)₂]²⁺", "spin": "quintet", "spins_tried": ["quintet", "singlet"], "ωB97M-V_⟨S²⟩": 6.006, "coordination_number": 6, "shape": "octahedral", "opposite_each_other": ["H₂O and NH₃", "H₂O and NH₃", "NH₃ and NH₃"], "bonds_to_the_centre": [{"donor": "NH₃", "B3LYP-D4_lengths_Å": [2.188, 2.19, 2.204, 2.211], "ωB97M-V_bond_orders": [0.2, 0.2, 0.19, 0.19]}, {"donor": "H₂O", "B3LYP-D4_lengths_Å": [2.265, 2.267], "ωB97M-V_bond_orders": [0.12, 0.12]}], "ωB97M-V_charges_e": {"Fe": 1.39, "NH₃, on average": 0.12, "H₂O, on average": 0.07}, "ωB97M-V_spin_on_the_centre": 3.78, "most_positive_proton": {"on": "O", "ωB97M-V_charge_e": 0.427, "B3LYP-D4_bond_length_Å": 0.97}, "ωB97M-V_levels_eV": {"highest filled": -8.368, "lowest empty": 0.537}, "ωB97M-V_dipole_D": 3.31, "ωB97M-V_SMD_solvation_energy_kJ_per_mol": -809.3, "B3LYP-D4_zero_point_energy_kJ_per_mol": 520.6, "symmetry_number": 2, "searched": {"relaxations by the learned potential": 880, "constitutions ranked by DFT": 20, "forms that DFT began to relax": 19}, "other_forms": [{"form": "[Fe(NH₃)₄(H₂O)]²⁺", "spin": "quintet", "shape": "trigonal bipyramidal", "donors": {"NH₃": 4, "H₂O": 1}, "free_energy_above_it_with_no_outer_waters_kJ_per_mol": {"ωB97M-V": 9.5, "PBE0-D3(BJ)": 4.1, "r²SCAN-D4": 7.8, "LC-ωPBE-D3(BJ)": 2.0}}, {"form": "[Fe(NH₃)₄(H₂O)₂]²⁺", "spin": "singlet", "shape": "octahedral", "donors": {"NH₃": 4, "H₂O": 2}, "free_energy_above_it_with_no_outer_waters_kJ_per_mol": {"ωB97M-V": 68.0, "PBE0-D3(BJ)": 111.7, "r²SCAN-D4": 70.0, "LC-ωPBE-D3(BJ)": 82.5}}], "B3LYP-D4_harmonic_wavenumbers_cm⁻¹": "29i 42 56 64 68 88 95 100 110 116 131 136 138 144 151 209 220 297 310 334 342 347 358 456 472 477 488 501 519 531 536 538 540 1180 1181 1183 1187 1579 1581 1584 1585 1587 1588 1589 1590 1591 1594 3450 3450 3451 3452 3561 3561 3562 3562 3563 3564 3564 3566 3759 3759 3836 3837", "B3LYP-D4_atoms_Å": "Fe 0.000 0.000 0.000; N 2.019 0.731 0.432; H 2.339 1.417 -0.257; H 2.708 -0.026 0.430; H 2.090 1.184 1.347; N 0.655 -1.901 -0.902; H 0.571 -1.908 -1.922; H 1.639 -2.091 -0.694; H 0.131 -2.713 -0.563; N -2.077 -0.462 -0.511; H -2.221 -0.583 -1.517; H -2.417 -1.318 -0.064; H -2.704 0.290 -0.215; N -0.146 -0.852 2.035; H 0.695 -1.361 2.321; H -0.315 -0.146 2.755; H -0.920 -1.519 2.102; O 0.128 0.995 -2.031; O -0.758 2.006 0.733; H 1.003 0.984 -2.451; H -0.160 1.921 -2.076; H -0.836 2.098 1.696; H -0.262 2.789 0.446", "its_clusters_with_outer_waters": [{"hydrogen_bonds_given_to_the_outer_waters": 7, "hydrogen_bonds_taken_from_them": 1, "ωB97M-V_charge_on_them_e": 0.3, "B3LYP-D4_bonds_to_the_centre_Å": {"NH₃": [2.19, 2.206, 2.215, 2.218], "H₂O": [2.24, 2.266]}, "ωB97M-V_chemical_potential_less_that_with_no_outer_waters_kJ_per_mol": 3.8}], "the_first_cluster's_B3LYP-D4_atoms_Å": "Fe 0.000 0.000 0.000; N 1.841 1.118 0.392; H 1.774 2.090 0.083; H 2.654 0.710 -0.085; H 2.062 1.148 1.388; N 1.047 -1.717 -0.929; H 1.007 -1.711 -1.950; H 2.039 -1.750 -0.686; H 0.653 -2.612 -0.631; N -1.926 -0.952 -0.499; H -2.016 -1.113 -1.506; H -2.062 -1.857 -0.042; H -2.716 -0.365 -0.221; N -0.070 -0.912 2.021; H 0.106 -1.919 2.005; H 0.628 -0.502 2.651; H -0.978 -0.786 2.477; O -0.042 0.991 -2.038; O -1.110 1.767 0.814; H 0.864 1.037 -2.430; H -0.354 1.921 -1.935; H -0.644 2.133 1.607; H -1.100 2.485 0.144; O -1.109 3.829 5.020; H -2.068 3.713 4.925; H -0.986 4.790 5.072; O -0.796 3.506 -1.318; H 0.080 3.965 -1.207; H -1.392 4.136 -1.749; O 4.351 -2.775 -1.498; H 4.115 -3.247 -0.685; H 3.708 -3.098 -2.181; O 1.419 -1.393 -4.449; H 0.461 -1.293 -4.244; H 1.834 -0.605 -4.031; O 4.146 -0.086 -1.219; H 4.246 -1.071 -1.308; H 5.047 0.270 -1.224; O 2.450 0.824 -3.112; H 3.130 0.534 -2.448; H 2.857 1.538 -3.625; O 1.887 0.620 3.888; H 1.854 0.464 4.845; H 2.828 0.741 3.688; O 1.656 4.546 -0.929; H 2.301 3.942 -1.328; H 1.825 4.502 0.048; O 2.632 -3.609 -3.452; H 2.143 -2.817 -3.802; H 1.945 -4.185 -3.084; O -1.215 -0.870 -3.651; H -0.891 -0.103 -3.117; H -1.778 -0.487 -4.340; O 0.314 2.700 2.942; H -0.193 3.097 3.689; H 0.859 1.977 3.331; O 1.988 4.512 1.770; H 2.886 4.279 2.051; H 1.399 3.849 2.213"}], "run_times": ["a search by a learned potential (OrbMol-v2, with a cheap continuum), with single points by B3LYP-D4 in C-PCM water in PySCF, 5 runs (23 to 26 atoms): 127 to 260 s each on 16 vCPUs (AMD EPYC, Intel Xeon).", "relaxation of the likeliest forms by B3LYP-D4 in C-PCM water, in PySCF, 8 runs (20 to 26 atoms): 76 to 1,963 s each on 8 vCPUs (AMD EPYC, Intel Xeon).", "a search by a learned potential (OrbMol-v2, with a cheap continuum), with single points and forces by B3LYP-D4 in C-PCM water in PySCF, 4 runs (26 atoms): 199 to 381 s each on 16 vCPUs (AMD EPYC).", "a search by a learned potential (OrbMol-v2, with a cheap continuum and a closed-shell stand-in for the centre), with single points and forces by B3LYP-D4 in C-PCM water in PySCF (26 atoms): 293 s on 16 vCPUs (Intel Xeon).", "a search by a learned potential (OrbMol-v2, with a cheap continuum), with single points by B3LYP-D4 in C-PCM water in PySCF (3 atoms): 18 s on 8 vCPUs (AMD EPYC).", "relaxation of the likeliest forms by B3LYP-D4 in C-PCM water, in PySCF (3 atoms): 17 s on 4 vCPUs (AMD EPYC).", "vibrations by B3LYP-D4 in C-PCM water, in PySCF, 2 runs (2 to 3 atoms): 5 to 7 s each on 4 vCPUs (AMD EPYC).", "def2-TZVPD single points in PySCF, in four functionals in SMD water, and in ωB97M-V also in C-PCM and a vacuum, 18 runs (2 to 26 atoms): 5 to 897 s each on 4 vCPUs (AMD EPYC).", "vibrations by B3LYP-D4 in C-PCM water, in PySCF, 6 runs (20 to 23 atoms): 326 to 681 s each on 16 vCPUs (AMD EPYC, Intel Xeon).", "a search of outer waters by a learned potential (OrbMol-v2, with a cheap continuum), 3 runs (59 atoms): 709 to 1,538 s each on 32 vCPUs (AMD EPYC, Intel Xeon).", "relaxation with outer waters by B3LYP-D4 in C-PCM water, in PySCF, 2 runs (59 atoms): 1,948 to 2,345 s each on 16 vCPUs (AMD EPYC).", "def2-TZVPD single points in PySCF, in three functionals in SMD water, 2 runs (59 atoms): 1,575 to 2,790 s each on 16 vCPUs (AMD EPYC).", "relaxation with outer waters by B3LYP-D4 in C-PCM water, in PySCF (59 atoms): 2,209 s on 32 vCPUs (AMD EPYC).", "def2-TZVPD single points in PySCF, in three functionals in SMD water (59 atoms): 1,790 s on 32 vCPUs (AMD EPYC).", "vibrations with outer waters by B3LYP-D4 in C-PCM water, in PySCF, 8 runs (59 atoms): 1,624 to 2,632 s each on 32 vCPUs (AMD EPYC, Intel Xeon).", "relaxation by B3LYP-D4 in C-PCM water, in PySCF (2 atoms): 17 s on 4 vCPUs (AMD EPYC)."]}